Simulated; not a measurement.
{"formula": "ZnInAlTe2Se2", "space_group": "P1", "property": "refractive index and optical absorption", "method": {"name": "r²SCAN+rVV10 by independent particles, moved to HSE06's gap, without excitons, local fields, phonons or spin–orbit coupling", "program": "dft", "known_error": "In our tests on 54 crystals with direct gaps over 1.2 eV, it missed the refractive index measured below the gap by 3% on average, while Abbe numbers were about a quarter too high, and absorption near the edge was often only half the measured."}, "notes": ["If p, d or f levels of Te form a band edge, spin–orbit coupling mixes them, which can shrink the spread between polarisations.", "The onsets share the error of HSE06's gap. In our tests on 150 semiconductors to which it gave 1 to 4 eV, HSE06 missed the measured gap by 0.3 eV on average, and was up to about 1 eV too narrow in ionic ones.", "The remaining notes are on the crystal's structure and ground state.", "The gap in r²SCAN+rVV10 is typically 20 to 30% too narrow, by our tests.", "With spin–orbit coupling a gap in r²SCAN+rVV10 is usually too narrow, so it needn't be nearer the real one than the gap without."], "caution": "Some of these results are doubtful; see the notes after them.", "structure": {"cell": {"a": 5.735, "b": 5.843, "c": 7.154, "alpha": 112.98, "beta": 113.24, "gamma": 90.08}, "sites": [["Zn", "1a", 0, 0, 0], ["In", "1a", 0.2698, 0.7639, 0.4976], ["Al", "1a", 0.4985, 0.5338, 0.9952], ["Te", "1a", 0.0924, 0.167, 0.7368], ["Te", "1a", 0.8464, 0.37, 0.2586], ["Se", "1a", 0.3969, 0.8993, 0.2369], ["Se", "1a", 0.6493, 0.6235, 0.7569]], "relaxed_in": "r²SCAN+rVV10", "starting_structure": "a calculated one from the Open Quantum Materials Database"}, "values": {"refractive_index_at_long_wavelengths": 2.7, "electronic_permittivity": 7.31, "refractive_index_at_589_nm": 3.06, "refractive_index_at_589_nm_by_polarisation": {"at 53° from c": 2.97, "at 19° from a": 3.02, "at 34° from b": 3.17}, "birefringence_at_long_wavelengths": 0.063, "birefringence_at_589_nm": 0.194, "abbe_number": null, "onset_of_direct_absorption_at_1_per_μm_eV": 2.25, "onset_above_band_gap_eV": 0.15, "onset_of_direct_absorption_at_10_per_μm_eV": 2.82, "direct_absorption_at_589_nm_per_μm": 0, "efficiency_of_an_ideal_solar_cell_0.5_μm_thick_by_direct_absorption_percent": 16.9}, "ground_state": {"method": "r²SCAN+rVV10", "program": "dft", "energy_above_hull_meV_per_atom": 53, "magnetic_order": "none"}, "notes_on_the_results": {"notes": ["Every transition is moved up by 0.39 eV, which makes the least direct gap 2.11 eV, as in HSE06. That is also its band gap.", "The transition across r²SCAN+rVV10's least direct gap, at Γ, is allowed: its Kane energy 2|p|²/m is 3.61 eV, as a mean over polarisations.", "Some polarisation reaches 1 per μm at 2.13 eV, and at 2.54 eV all of them do, a spread of 0.41 eV. The first polarisation lies at 38° from c and the last at 51° from b, 88° apart.", "Up to 9 eV, the mean ε₂, smoothed, has peaks of 6.9 at 3.2 eV and 13 at 5.5 eV.", "The mean index rises by 0.3793 from 656 to 486 nm, for an Abbe number of 5.4, which doesn't count, since the crystal absorbs at or near those wavelengths.", "Sunlight (AM1.5G) offers 12.3 mA/cm² above the band gap of 2.11 eV, of which a film 500 nm thick on a mirror, with no reflection at its front, absorbs 10.2. With only the radiative loss of a perfect absorber with that gap, a film's efficiency would be 16.9%.", "Spin–orbit coupling, which is left out, narrows the least direct gap by 0.15 eV, and may move the onsets by as much. The absorption at 589 nm could then be much stronger."]}, "run_times": {"this_property": ["HSE06 single point (7 atoms, 4×4×4 k-mesh): 22 s on 16 vCPUs (AMD EPYC).", "r²SCAN+rVV10 single point with independent-particle optics, 2 runs (7 atoms, 96 k-points): 53 s (1 k-point for the optics, 14 empty bands) and 9.3 min (36 empty bands) on 4 vCPUs (AMD EPYC).", "Together these used 47 vCPU-minutes."]}}